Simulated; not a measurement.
{"formula": "Na3Ce2InS6", "space_group": "C2/m", "property": "relaxed structure and formation energy", "method": {"name": "r²SCAN", "program": "dft", "known_error": "On compounds other than oxides and halides in our tests, it missed measured formation enthalpies by 0.06 eV per atom and volumes by 1.6% on average. Its competing phases and elements may have used any of our builds. Put on one zero, their energies agreed within 0.13 meV per atom in nine of ten, but about one magnetic run in fifty ended in another state."}, "notes": ["A learned potential took the relaxation's first steps, and DFT finished it. No distortion of lower symmetry was looked for, except any that an order of spins or orbitals brings, so the crystal may be unstable against one.", "The hull is built from a list of measured and predicted phases of these elements, in the same method. Most of those were relaxed by a learned potential and then loosely by DFT, which in a few left the potential's cell as it was.", "A label such as Na1 counts that element's sites, in the structure's order.", "The formation energy is relative to bcc Na, fcc Ce, tetragonal In and orthorhombic S₈.", "Our list of phases has no other structure of this formula, so none was compared.", "r²SCAN leaves the 4f electron of trivalent Ce at the Fermi level, which can make an insulator a metal. A partly filled 4f shell has several states in r²SCAN, and a calculation can end in one that is up to 0.1 eV per atom above the lowest.", "Beside the open 4f shell of trivalent Ce, Eu or Yb, the gap in r²SCAN usually opens at the 4f levels, and was 4 to 8 times too narrow in our tests on five oxides.", "r²SCAN can choose the wrong magnetic order, or give one to a crystal that really has none.", "The moment on Ce is the spin alone, without the orbital moment, which opposes the spin and is usually larger."], "caution": "Some of these results are doubtful; see the notes after them.", "structure": {"cell": {"a": 7.004, "b": 12.147, "c": 7.075, "beta": 109.26}, "sites": [["Na", "2a", 0, 0, 0], ["Na", "4g", 0, 0.3359, 0], ["Ce", "4h", 0, 0.1671, 0.5], ["In", "2d", 0, 0.5, 0.5], ["S", "4i", 0.2614, 0, 0.7287], ["S", "8j", 0.2359, 0.342, 0.7334]], "relaxed_in": "r²SCAN", "before_relaxation": {"source": "a calculated one from the Alexandria database", "space_group": "C2/m", "cell": {"a": 7.057, "b": 12.212, "c": 7.054, "beta": 109.37}, "sites": [["Na", "2a", 0, 0, 0], ["Na", "4g", 0, 0.3373, 0], ["Ce", "4h", 0, 0.1672, 0.5], ["In", "2d", 0, 0.5, 0.5], ["S", "4i", 0.2482, 0, 0.7278], ["S", "8j", 0.2405, 0.3363, 0.7302]]}}, "values": {"formation_energy_eV_per_atom": -1.729, "energy_above_hull_meV_per_atom": 36, "cohesive_energy_eV_per_atom": 4.34, "band_gap_eV": 0.38, "gap_is_direct": false, "least_direct_gap_eV": 0.39, "density_g_per_cm3": 3.84, "volume_Å3_per_atom": 23.68, "magnetic_order": "antiferromagnetic", "kind_of_order_is_decided_in_this_method": false, "net_moment_μB_per_formula_unit": 0.0, "dimensions_of_bonding": 3, "is_polar": false, "nearest_neighbours_Å": {"In–S": 2.68, "Ce–S": 2.85, "Na–S": 2.89}, "neighbours": {"Na1": "6 S (4 at 2.89 and 2 at 3.06 Å) [NaS₆ octahedron, angles 83 to 97°]", "Na2": "6 S (4 at 2.89 and 2 at 3.06 Å) [NaS₆ octahedron, angles 83 to 95°]", "Ce": "6 S (2 at 2.85 and 4 at 2.86 Å) [CeS₆ octahedron, angles 83 to 94°]", "In": "6 S (2 at 2.68 and 4 at 2.71 Å) [InS₆ octahedron]", "S1": "1 In at 2.68 Å, 2 Ce at 2.85 Å and 3 Na (2 at 2.89 and 1 at 3.06 Å)", "S2": "1 In at 2.71 Å, 2 Ce at 2.86 Å and 3 Na (2 at 2.89 and 1 at 3.06 Å)"}, "shortest_distances_of_other_pairs_Å": {"Na–Na": 3.99}, "lowest_mixture_of_other_formulas": [{"formula": "NaCeS2", "space_group": "R-3m", "share_of_atoms": 0.667, "formation_energy_eV_per_atom": -2.094, "structure_is_from": "the Materials Project"}, {"formula": "NaInS2", "space_group": "R-3m", "share_of_atoms": 0.333, "formation_energy_eV_per_atom": -1.107, "structure_is_from": "the Materials Project"}], "energy_above_that_mixture_meV_per_atom": 36}, "notes_on_the_results": {"notes": ["Through its 6 S, each Na shares edges with 6 Na, 4 Ce and 2 In, and corners with 4 Ce and 2 In. Through its 6 S, Ce shares edges with 6 Na, 3 Ce and 3 In, and corners with 6 Na. Through its 6 S, In shares edges with 6 Na and 6 Ce, and corners with 6 Na.", "The magnetic order is undecided, since the states that were compared may fill their orbitals differently.", "The band gap is indirect, from Γ to a point near k = (0.32, 1, −0.33). The least direct gap lies at a point near k = (0.32, 1, −0.33). Here k is in the reciprocal axes of the conventional cell."]}, "run_times": {"relaxation_and_ground_state": ["The learned potential PET-MAD, first guess at the structure, which DFT may not use (12 atoms): 8 s on 4 vCPUs (AMD EPYC).", "r²SCAN single point, 2 runs (12 atoms, 36 k-points): 6 s (light settings) and 18 s (spin-polarised) on 4 vCPUs (AMD EPYC).", "r²SCAN single point, 4 runs (24 atoms, spin-polarised, light settings): from 10 s (18 k-points) to 16 s (24 k-points) on 16 vCPUs, summing to 54 s.", "r²SCAN relaxation, 3 runs (12 atoms, spin-polarised): from 36 s (4×4×4 k-mesh, 2 steps) to 3.0 min (135 k-points, 6 steps) on 16 vCPUs, summing to 5.0 min.", "r²SCAN single point, 11 runs (spin-polarised): from 11 s (24 atoms, 20 k-points, light settings) to 84 s (12 atoms, 192 k-points) on 16 vCPUs, summing to 7.0 min.", "r²SCAN single point, 5 runs (12 atoms, spin-polarised, light settings): from 32 s (36 k-points) to 3.7 min (48 k-points) on 4 vCPUs, summing to 8.7 min.", "r²SCAN single point with band energies, 3 runs (12 atoms, 135 k-points, spin-polarised): from 41 s (bands at 20 k-points) to 2.0 min (bands at 151 k-points) on 16 vCPUs, summing to 4.2 min.", "Together these used 5.2 vCPU-hours."]}}